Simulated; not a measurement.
{"material": "amorphous SiO₂/largely crystalline HfO₂ with an oxide layer of 50% Cs and 50% Te", "family": "dipole layers between amorphous silica and largely crystalline hafnia", "design": {"dopant": "Te", "codopant": "Cs", "share": 50}, "added_cations_1e14_per_cm2": {"Cs": 3.63, "Te": 3.63}, "method": "Learned potentials made this structure. NEP89 quenched the two films, and PET-MAD relaxed them, and then, with every mass set to 25 u, melted the middle of the stack at 5000 K, held it at 3200 K for 4.5 ps, cooled it to 1400 K in 9 ps and then to 100 K, and relaxed it. r²SCAN at 500 eV (PAW, Γ point, dipole correction) then relaxed it for up to 12 steps, towards 0.12 eV/Å. Atoms tagged 0 stayed where the potentials put them, and those tagged 2 moved as one body. The undoped stacks' and crystalline oxides' values were calculated beforehand in the DFT code, with the same PAW files. A threshold shift is the vacuum step of a blank, which is the same stack with a layer of HfO₂, less this stack's.", "check_against_measurements": "This method missed its check: for six elements, differences between mean shifts were 0.32 V off, where 0.25 was allowed and predicting no change gives 0.44. That supports a large change's direction, and not its size. The other quantities are unchecked. No measured shift was compared for Cs. No measured shift was compared for Te.", "limits": "There is no silicon channel, gate metal or fixed charge, and the layer was put at the interface by hand. The potentials have no explicit long-range electrostatics. PET-MAD's energies favour large dipoles more than r²SCAN's do, so it probably exaggerates differences between layers. The slab's free faces can set its gap. The melt's height is fixed by an assumed volume for each oxide, which the added thickness mostly repeats.", "note": "This is one small glass. Its step scatters from glass to glass by 0.6 to 1.2 V, depending on the layer, so only the mean of many is a prediction. A state's shares are as the DFT code divides it among the atoms, and another division would give other shares.", "zero_of_the_shifts": "The blank only adds HfO₂ to HfO₂, which should shift nothing, yet its vacuum step lies 0.26 ± 0.05 V from that of the stack with no layer, for an unknown cause. So the zero of these shifts is unsure by about that much, and those from the blank were mostly more negative than the measured ones.", "threshold_shift_of_all_cells_V": {"mean": -1.445, "standard_error": 0.093, "cells": 127, "mean_from_the_stack_with_no_layer": -1.183}, "r2SCAN": {"vacuum_step_hafnia_less_silica_eV": -0.625, "slab_gap_eV": 2.961, "highest_filled_state_shares": {"O": 0.92, "Si": 0.05, "Hf": 0.0, "Cs": 0.02, "Te": 0.0}, "lowest_empty_state_shares": {"O": 0.48, "Si": 0.01, "Hf": 0.04, "Cs": 0.03, "Te": 0.45}, "threshold_shift_V": -0.149, "largest_force_left_eV_per_angstrom": 0.11, "dopants": {"Cs": {"effective_coordination_number": 4.89, "oxygen_bond_angstrom": 3.076, "share_of_its_oxygens_on_Si": 0.57, "share_of_its_oxygens_on_Hf": 0.3}, "Te": {"effective_coordination_number": 3.23, "oxygen_bond_angstrom": 1.92, "share_of_its_oxygens_on_Si": 0.23, "share_of_its_oxygens_on_Hf": 0.62}}, "Si_O_Si_bridges": 46, "oxygens_on_one_Si": 5, "O_O_bonds": 0}, "structure_from_the_learned_potentials": {"cell_angstrom": [10.5, 10.5, 30.0], "elements": "O O O O O O Si O O O O Si O Si O O O O O O Si Si O O O Si O O Si Si O O Si O O O Si Si O O O Si O Si O Si O O O O O Si Si Si O O Si Si O Si O Si O Si O O O Si O O O Si O O O Hf O O O Hf Hf Hf O O O Hf Hf O O O O O O O O O O O Hf O O Hf O Hf O Hf O O Hf Hf O O Hf O O Hf Hf Hf O O O O O Hf Hf Hf O O O O O O Hf O O O Hf Hf O O Hf Hf O O Cs Cs O O Te O O Te O Te O O Cs Te O Cs O O", "tags": "100011010110110101000100011010111101001101001011100110001101101100100010121122221211212212122221111112212112212121122112222121111212211211122212111111111111111111", "positions_angstrom": [[9.65, 10.371, 15.33], [0.661, 9.747, 8.038], [6.392, 0.08, 5.773], [7.056, 6.276, 7.663], [9.014, 1.115, 11.615], [6.663, 4.238, 9.495], [3.548, 4.322, 8.285], [0.762, 8.146, 12.937], [1.014, 5.761, 5.415], [2.168, 8.868, 10.203], [6.375, 7.431, 12.915], [2.032, 4.522, 5.714], [3.586, 7.015, 11.483], [6.384, 9.376, 9.819], [0.21, 8.219, 5.92], [8.55, 2.045, 9.304], [8.786, 9.761, 6.763], [5.929, 6.591, 10.428], [6.623, 9.384, 8.188], [3.448, 2.837, 8.932], [7.683, 5.137, 8.594], [3.476, 8.611, 11.142], [4.848, 4.446, 7.316], [6.923, 8.059, 5.838], [3.56, 4.6, 5.062], [10.365, 5.781, 9.356], [4.905, 4.5, 11.495], [0.083, 6.417, 7.827], [1.631, 10.088, 9.266], [8.781, 2.547, 7.788], [7.389, 8.423, 10.633], [7.549, 8.568, 15.187], [1.595, 9.525, 13.288], [9.949, 9.236, 10.981], [0.452, 0.403, 5.66], [0.781, 0.296, 12.668], [10.4, 6.648, 6.216], [6.131, 1.59, 6.341], [3.635, 5.445, 9.434], [8.83, 7.215, 12.231], [1.228, 3.154, 5.265], [0.658, 0.317, 15.831], [7.602, 1.926, 6.9], [0.953, 1.858, 6.226], [0.431, 4.354, 9.603], [5.069, 4.354, 5.709], [8.704, 5.912, 9.589], [4.839, 9.164, 10.436], [6.946, 2.67, 11.494], [2.431, 1.623, 6.836], [10.278, 2.245, 7.28], [10.339, 0.241, 11.343], [7.792, 1.572, 10.626], [3.51, 1.493, 8.028], [5.62, 2.829, 5.389], [5.017, 1.381, 7.494], [7.271, 6.967, 11.488], [6.503, 4.196, 11.123], [8.871, 6.285, 5.73], [4.509, 5.91, 10.71], [0.831, 0.724, 10.146], [7.275, 6.494, 6.071], [7.404, 5.279, 11.896], [10.223, 7.783, 11.66], [2.263, 4.556, 7.326], [8.531, 4.134, 7.656], [6.737, 0.394, 10.337], [10.399, 9.663, 6.593], [6.222, 5.468, 5.316], [3.064, 0.186, 8.837], [0.384, 6.82, 10.563], [7.186, 9.444, 6.652], [2.367, 9.59, 19.348], [4.084, 10.194, 24.925], [4.187, 9.084, 21.002], [9.286, 7.801, 20.746], [9.32, 2.548, 22.924], [7.58, 7.754, 24.88], [7.586, 10.197, 24.928], [5.831, 3.796, 24.508], [5.968, 2.78, 20.771], [7.582, 1.137, 23.403], [3.277, 3.502, 16.679], [10.204, 3.545, 18.897], [4.081, 2.502, 24.875], [0.53, 0.07, 19.567], [4.086, 6.382, 23.402], [9.333, 0.018, 23.114], [0.584, 3.998, 21.122], [4.08, 4.945, 24.933], [0.603, 6.659, 21.266], [2.326, 2.542, 22.923], [0.586, 4.941, 24.938], [9.328, 7.796, 22.922], [5.835, 0.019, 23.111], [7.624, 3.783, 20.434], [5.193, 3.764, 18.707], [4.036, 0.993, 17.625], [2.246, 2.765, 20.83], [4.178, 3.902, 21.07], [7.747, 10.417, 17.385], [5.835, 9.047, 24.5], [5.829, 2.545, 22.92], [1.353, 3.178, 17.59], [7.581, 4.946, 24.937], [9.383, 2.807, 20.724], [7.572, 1.378, 21.304], [0.576, 2.499, 24.878], [9.33, 3.796, 24.512], [3.988, 5.336, 19.676], [5.834, 5.266, 23.118], [1.828, 1.681, 19.076], [7.583, 6.385, 23.408], [4.174, 6.579, 21.274], [7.531, 6.671, 21.292], [2.337, 9.044, 24.501], [0.587, 6.379, 23.405], [5.915, 7.886, 20.843], [0.623, 1.366, 21.268], [2.342, 7.791, 22.916], [7.575, 2.503, 24.881], [4.09, 7.752, 24.873], [9.334, 5.269, 23.126], [2.314, 8.085, 20.814], [4.083, 1.133, 23.4], [0.612, 5.404, 19.486], [5.815, 9.265, 19.074], [9.31, 9.224, 19.074], [4.15, 8.419, 16.986], [0.591, 7.75, 24.872], [7.571, 9.141, 20.934], [2.334, 5.264, 23.115], [9.334, 9.048, 24.506], [0.502, 9.119, 20.972], [5.498, 6.679, 18.984], [0.584, 10.191, 24.931], [7.621, 0.114, 19.577], [4.124, 0.058, 19.543], [2.412, 4.106, 19.244], [2.331, 0.016, 23.112], [0.582, 1.131, 23.405], [2.332, 3.795, 24.508], [2.387, 6.642, 19.368], [5.836, 7.794, 22.916], [1.855, 3.359, 11.61], [2.613, 6.468, 15.417], [9.484, 6.505, 19.237], [3.915, 1.334, 21.102], [7.287, 6.849, 14.5], [9.298, 1.239, 19.402], [0.934, 1.874, 16.034], [5.82, 7.963, 17.481], [1.71, 9.93, 14.869], [4.843, 2.612, 17.186], [0.472, 10.125, 17.349], [5.847, 6.413, 15.652], [7.988, 4.709, 17.566], [9.12, 9.235, 16.911], [0.905, 5.067, 17.338], [6.143, 0.076, 13.628], [5.956, 1.317, 19.357], [3.09, 9.359, 12.588]]}, "structure_after_r2SCAN": {"cell_angstrom": [10.5, 10.5, 30.0], "elements": "O O O O O O Si O O O O Si O Si O O O O O O Si Si O O O Si O O Si Si O O Si O O O Si Si O O O Si O Si O Si O O O O O Si Si Si O O Si Si O Si O Si O Si O O O Si O O O Si O O O Hf O O O Hf Hf Hf O O O Hf Hf O O O O O O O O O O O Hf O O Hf O Hf O Hf O O Hf Hf O O Hf O O Hf Hf Hf O O O O O Hf Hf Hf O O O O O O Hf O O O Hf Hf O O Hf Hf O O Cs Cs O O Te O O Te O Te O O Cs Te O Cs O O", "tags": "100011010110110101000100011010111101001101001011100110001101101100100010121122221211212212122221111112212112212121122112222121111212211211122212111111111111111111", "positions_angstrom": [[9.877, 9.812, 15.27], [0.661, 9.747, 8.038], [6.392, 0.08, 5.773], [7.056, 6.276, 7.663], [9.084, 1.074, 11.619], [6.679, 4.183, 9.456], [3.548, 4.322, 8.285], [0.868, 8.013, 12.843], [1.014, 5.761, 5.415], [2.21, 8.772, 10.099], [6.485, 7.205, 12.922], [2.032, 4.522, 5.714], [3.666, 6.984, 11.456], [6.425, 9.337, 9.815], [0.21, 8.219, 5.92], [8.583, 2.01, 9.297], [8.786, 9.761, 6.763], [5.998, 6.524, 10.382], [6.623, 9.384, 8.188], [3.448, 2.837, 8.932], [7.683, 5.137, 8.594], [3.527, 8.56, 11.042], [4.848, 4.446, 7.316], [6.923, 8.059, 5.838], [3.56, 4.6, 5.062], [10.366, 5.744, 9.326], [4.964, 4.463, 11.485], [0.083, 6.417, 7.827], [1.656, 10.044, 9.253], [8.781, 2.547, 7.788], [7.415, 8.375, 10.648], [7.96, 7.846, 15.162], [1.706, 9.379, 13.198], [9.972, 9.176, 10.987], [0.452, 0.403, 5.66], [0.81, 0.164, 12.715], [10.4, 6.648, 6.216], [6.131, 1.59, 6.341], [3.66, 5.432, 9.436], [8.898, 7.12, 12.185], [1.228, 3.154, 5.265], [0.844, -0.128, 15.759], [7.602, 1.926, 6.9], [0.953, 1.858, 6.226], [0.389, 4.3, 9.558], [5.069, 4.354, 5.709], [8.705, 5.918, 9.58], [4.873, 9.108, 10.328], [6.997, 2.612, 11.482], [2.431, 1.623, 6.836], [10.278, 2.245, 7.28], [10.397, 0.167, 11.37], [7.85, 1.518, 10.625], [3.51, 1.493, 8.028], [5.62, 2.829, 5.389], [5.017, 1.381, 7.494], [7.338, 6.885, 11.439], [6.542, 4.118, 11.081], [8.871, 6.285, 5.73], [4.571, 5.871, 10.695], [0.886, 0.658, 10.184], [7.275, 6.494, 6.071], [7.499, 5.179, 11.811], [10.285, 7.706, 11.616], [2.263, 4.556, 7.326], [8.531, 4.134, 7.656], [6.81, 0.33, 10.359], [10.399, 9.663, 6.593], [6.222, 5.468, 5.316], [3.064, 0.186, 8.837], [0.434, 6.764, 10.502], [7.186, 9.444, 6.652], [2.758, 8.967, 19.244], [4.497, 9.474, 24.796], [4.592, 8.371, 20.867], [9.693, 7.145, 20.641], [9.734, 1.827, 22.795], [7.994, 7.034, 24.751], [7.999, 9.476, 24.799], [6.245, 3.075, 24.379], [6.351, 2.072, 20.661], [7.996, 0.416, 23.274], [3.582, 2.815, 16.508], [10.528, 2.964, 18.789], [4.495, 1.781, 24.746], [0.931, -0.566, 19.453], [4.5, 5.661, 23.273], [9.747, -0.703, 22.985], [0.986, 3.305, 21.008], [4.494, 4.224, 24.804], [1.015, 5.979, 21.146], [2.74, 1.821, 22.794], [1.0, 4.22, 24.809], [9.742, 7.075, 22.793], [6.249, -0.702, 22.982], [7.99, 3.093, 20.316], [5.549, 3.112, 18.5], [4.344, 0.392, 17.574], [2.644, 2.089, 20.701], [4.582, 3.195, 20.912], [8.084, 9.689, 17.291], [6.249, 8.326, 24.371], [6.242, 1.824, 22.791], [1.675, 2.6, 17.481], [7.995, 4.225, 24.808], [9.771, 2.143, 20.602], [7.972, 0.688, 21.182], [0.99, 1.778, 24.749], [9.744, 3.075, 24.383], [4.382, 4.661, 19.539], [6.248, 4.545, 22.989], [2.111, 1.092, 18.927], [7.996, 5.664, 23.279], [4.618, 5.859, 21.146], [7.946, 5.969, 21.146], [2.75, 8.323, 24.372], [1.0, 5.658, 23.276], [6.339, 7.169, 20.734], [1.03, 0.673, 21.147], [2.756, 7.07, 22.787], [7.989, 1.782, 24.752], [4.504, 7.031, 24.744], [9.748, 4.548, 22.996], [2.706, 7.431, 20.696], [4.496, 0.412, 23.271], [0.997, 4.772, 19.388], [6.296, 8.561, 19.016], [9.704, 8.575, 18.945], [4.578, 7.98, 17.051], [1.005, 7.029, 24.743], [8.002, 8.459, 20.862], [2.748, 4.543, 22.986], [9.747, 8.327, 24.376], [0.895, 8.448, 20.849], [5.87, 6.009, 18.816], [0.998, 9.47, 24.802], [8.027, -0.565, 19.497], [4.574, -0.668, 19.41], [2.787, 3.47, 19.134], [2.745, -0.705, 22.983], [0.996, 0.41, 23.276], [2.746, 3.074, 24.379], [2.802, 6.008, 19.246], [6.249, 7.073, 22.787], [1.806, 3.372, 11.618], [2.741, 6.322, 15.603], [9.892, 5.895, 19.104], [4.321, 0.626, 20.946], [7.4, 6.286, 14.338], [9.684, 0.589, 19.275], [1.02, 1.437, 15.927], [6.22, 7.341, 17.392], [1.95, 9.622, 14.781], [5.148, 1.961, 17.023], [0.793, 9.594, 17.229], [5.984, 5.941, 15.543], [8.335, 4.123, 17.491], [9.507, 8.579, 16.841], [1.283, 4.495, 17.258], [7.141, -0.276, 13.807], [6.361, 0.63, 19.224], [3.154, 9.337, 12.443]]}, "run_times": ["melt and quench of 2 cells with the learned potential PET-MAD, 64 runs (162 atoms): 2,031 to 5,428 s each on 4 vCPUs (AMD EPYC, Intel Xeon).", "r²SCAN relaxation, 127 runs (162 atoms): 138 to 1,164 s each on 16 vCPUs (AMD EPYC, Intel Xeon).", "HSE06 single point, 4 runs (162 atoms): 661 to 1,314 s each on 16 vCPUs (AMD EPYC, Intel Xeon)."]}